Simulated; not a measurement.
{"formula": "B2O3", "space_group": "P3_121", "property": "shifts of the vibrations at Γ with pressure", "method": {"name": "harmonic modes at Γ, from force constants by perturbation theory in r²SCAN, in cells with 2% less and more volume, with the shape and atoms relaxed", "program": "The DFT code, with our own scripts for the modes and their slopes", "known_error": "In our tests on 14 insulators without moments, half of 62 measured slopes, all under 10 cm⁻¹ per GPa, were met within 0.4, and nine in ten within 1.1."}, "notes": ["A Grüneisen parameter is −d ln ν/d ln V, and a slope is that times the frequency over the bulk modulus, both at zero pressure and 0 K.", "In our tests, two codes' Grüneisen parameters differed by up to 0.15 for lines above 170 cm⁻¹, and mostly by up to 0.4 for those from 90 to 150, and none under 90 was compared. For a line near 90 cm⁻¹ that pressure softens fast, they were −5.9 and −4.4.", "Polar modes are taken at their transverse frequencies.", "The remaining notes are on the crystal's structure and ground state.", "The gap in r²SCAN is typically 20 to 30% too narrow, by our tests."], "values": {"highest_mode_slope_cm-1_per_GPa": -0.6, "highest_mode_gruneisen_parameter": -0.02, "least_gruneisen_parameter_of_modes_from_50_cm-1": -0.53, "modes": [{"frequency_cm-1": 124, "symmetry": "A2", "allowed_in": "infrared", "gruneisen_parameter": 1.2, "slope_cm-1_per_GPa": 3.4, "kinetic_energy_and_motion": "O 76%, B 24%"}, {"frequency_cm-1": 126, "symmetry": "E", "allowed_in": "Raman and infrared", "gruneisen_parameter": 3.1, "slope_cm-1_per_GPa": 9.1, "kinetic_energy_and_motion": "O 71%, B 29%"}, {"frequency_cm-1": 190, "symmetry": "A1", "allowed_in": "Raman", "gruneisen_parameter": 0.01, "slope_cm-1_per_GPa": 0.0, "kinetic_energy_and_motion": "O 97%"}, {"frequency_cm-1": 217, "symmetry": "E", "allowed_in": "Raman and infrared", "gruneisen_parameter": 1.31, "slope_cm-1_per_GPa": 6.7, "kinetic_energy_and_motion": "O 85%"}, {"frequency_cm-1": 264, "symmetry": "E", "allowed_in": "Raman and infrared", "gruneisen_parameter": 1.38, "slope_cm-1_per_GPa": 8.6, "kinetic_energy_and_motion": "O 96%"}, {"frequency_cm-1": 306, "symmetry": "E", "allowed_in": "Raman and infrared", "gruneisen_parameter": 0.83, "slope_cm-1_per_GPa": 6.0, "kinetic_energy_and_motion": "O 89%"}, {"frequency_cm-1": 312, "symmetry": "A1", "allowed_in": "Raman", "gruneisen_parameter": 0.76, "slope_cm-1_per_GPa": 5.6, "kinetic_energy_and_motion": "O 74%, B 26%"}, {"frequency_cm-1": 326, "symmetry": "A2", "allowed_in": "infrared", "gruneisen_parameter": 0.01, "slope_cm-1_per_GPa": 0.1, "kinetic_energy_and_motion": "O 91%"}, {"frequency_cm-1": 330, "symmetry": "A1", "allowed_in": "Raman", "gruneisen_parameter": 0.68, "slope_cm-1_per_GPa": 5.3, "kinetic_energy_and_motion": "O 79%, B 21%"}, {"frequency_cm-1": 543, "symmetry": "E", "allowed_in": "Raman and infrared", "gruneisen_parameter": 0.08, "slope_cm-1_per_GPa": 1.1, "kinetic_energy_and_motion": "O 62%, B 38%"}, {"frequency_cm-1": 592, "symmetry": "A2", "allowed_in": "infrared", "gruneisen_parameter": -0.53, "slope_cm-1_per_GPa": -7.4, "kinetic_energy_and_motion": "B 62%, O 38%"}, {"frequency_cm-1": 616, "symmetry": "E", "allowed_in": "Raman and infrared", "gruneisen_parameter": -0.22, "slope_cm-1_per_GPa": -3.2, "kinetic_energy_and_motion": "B 69%, O 31%"}, {"frequency_cm-1": 617, "symmetry": "A1", "allowed_in": "Raman", "gruneisen_parameter": -0.36, "slope_cm-1_per_GPa": -5.3, "kinetic_energy_and_motion": "B 83%, O 17%"}, {"frequency_cm-1": 642, "symmetry": "E", "allowed_in": "Raman and infrared", "gruneisen_parameter": -0.19, "slope_cm-1_per_GPa": -2.9, "kinetic_energy_and_motion": "B 64%, O 36%"}, {"frequency_cm-1": 695, "symmetry": "A2", "allowed_in": "infrared", "gruneisen_parameter": 0.13, "slope_cm-1_per_GPa": 2.1, "kinetic_energy_and_motion": "O 75%, B 25%"}, {"frequency_cm-1": 696, "symmetry": "E", "allowed_in": "Raman and infrared", "gruneisen_parameter": 0.24, "slope_cm-1_per_GPa": 3.9, "kinetic_energy_and_motion": "O 80%, B 20%"}, {"frequency_cm-1": 721, "symmetry": "A1", "allowed_in": "Raman", "gruneisen_parameter": 0.24, "slope_cm-1_per_GPa": 4.0, "kinetic_energy_and_motion": "O 81%, B 19%"}, {"frequency_cm-1": 732, "symmetry": "E", "allowed_in": "Raman and infrared", "gruneisen_parameter": 0.25, "slope_cm-1_per_GPa": 4.2, "kinetic_energy_and_motion": "O 76%, B 24%"}, {"frequency_cm-1": 1014, "symmetry": "E", "allowed_in": "Raman and infrared", "gruneisen_parameter": 0.13, "slope_cm-1_per_GPa": 3.0, "kinetic_energy_and_motion": "O 73%, B 27%"}, {"frequency_cm-1": 1180, "symmetry": "A2", "allowed_in": "infrared", "gruneisen_parameter": -0.01, "slope_cm-1_per_GPa": -0.3, "kinetic_energy_and_motion": "O 98%; stretches B–O"}, {"frequency_cm-1": 1262, "symmetry": "E", "allowed_in": "Raman and infrared", "gruneisen_parameter": 0.18, "slope_cm-1_per_GPa": 5.3, "kinetic_energy_and_motion": "B 55%, O 45%; stretches B–O"}, {"frequency_cm-1": 1269, "symmetry": "A1", "allowed_in": "Raman", "gruneisen_parameter": 0.2, "slope_cm-1_per_GPa": 6.0, "kinetic_energy_and_motion": "B 56%, O 44%; stretches B–O"}, {"frequency_cm-1": 1280, "symmetry": "A2", "allowed_in": "infrared", "gruneisen_parameter": 0.21, "slope_cm-1_per_GPa": 6.3, "kinetic_energy_and_motion": "B 85%; stretches B–O"}, {"frequency_cm-1": 1285, "symmetry": "A1", "allowed_in": "Raman", "gruneisen_parameter": 0.18, "slope_cm-1_per_GPa": 5.4, "kinetic_energy_and_motion": "B 91%; stretches B–O"}, {"frequency_cm-1": 1293, "symmetry": "A2", "allowed_in": "infrared", "gruneisen_parameter": 0.11, "slope_cm-1_per_GPa": 3.4, "kinetic_energy_and_motion": "B 60%, O 40%; stretches B–O"}, {"frequency_cm-1": 1300, "symmetry": "E", "allowed_in": "Raman and infrared", "gruneisen_parameter": 0.16, "slope_cm-1_per_GPa": 5.0, "kinetic_energy_and_motion": "B 91%; stretches B–O"}, {"frequency_cm-1": 1389, "symmetry": "E", "allowed_in": "Raman and infrared", "gruneisen_parameter": 0.0, "slope_cm-1_per_GPa": 0.1, "kinetic_energy_and_motion": "B 61%, O 39%; stretches B–O"}, {"frequency_cm-1": 1476, "symmetry": "E", "allowed_in": "Raman and infrared", "gruneisen_parameter": -0.02, "slope_cm-1_per_GPa": -0.6, "kinetic_energy_and_motion": "B 60%, O 40%; stretches B–O"}], "bulk_modulus_GPa": 43, "percent_change_of_axes_for_1_percent_of_volume": {"a": 0.16, "c": 0.68}}, "measured": ["Measured on B2O3 (amorphous): bulk modulus 13 GPa (adiabatic).", "Measured on B2O3 (Cmc21): bulk modulus 169 GPa (powder, synchrotron X-ray diffraction in a diamond anvil cell).", "Measured on B2O3 (Cmc21): bulk modulus 169.9 GPa (XRD equation of state)."], "structure": {"cell": {"a": 4.346, "c": 8.398}, "sites": [["B", "6c", 0.1682, 0.3977, 0.8914], ["O", "3a", 0.8398, 0, "1/3"], ["O", "6c", 0.1431, 0.5454, 0.462]], "relaxed_in": "r²SCAN", "starting_structure": "a measured one from the Crystallography Open Database"}, "ground_state": {"method": "r²SCAN", "program": "dft", "energy_above_hull_meV_per_atom": 0, "magnetic_order": "none"}, "notes_on_the_results": {"notes": ["A separate calculation of its harmonic spectrum, by frozen waves, found no imaginary mode at its own wavevectors."]}, "run_times": {"this_property": ["r²SCAN relaxation in a fixed cell, 5 runs (15 atoms, 375 k-points): from 8 s (3 steps) to 10 s (4 steps) on 16 vCPUs (AMD EPYC), summing to 46 s.", "r²SCAN DFPT Γ-point phonons with their ground state, 3 runs (15 atoms, 81 k-points): 15 to 17 s each on 16 vCPUs (AMD EPYC), summing to 47 s.", "Together these used 25 vCPU-minutes."]}}